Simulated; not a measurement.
{"formula": "K2NaAgSe2", "space_group": "Ibam", "property": "orbital make-up of the electronic states", "method": {"name": "r²SCAN+rVV10, with Löwdin's projections of the states", "program": "our DFT code", "known_error": "In our tests on 61 crystals, our DFT code and VASP agreed within 0.05 eV on a centre and 1 point on a share nine times in ten, but another choice of orbitals often changes a share by 10 to 60% of itself, and typically moves a centre by 0.1 eV, or by 0.3 for an early metal's d and 0.7 for a metal's p."}, "notes": ["Our DFT code projects the states on free atoms' orbitals, made orthogonal by Löwdin's method, and our own script averages over energy, so counts and shares are approximate.", "A shell's centre is the mean energy of the middle 80% of its filled states, over all its element's atoms, and its marks are the means around their 10% and 90% points. Its count includes its share of the bonds, so a formally empty shell has one too.", "Energies are from the valence-band top, and states are counted down to −12 eV, or −17 for K 3p and Se 4p. A shell may have gaps between its marks, so its centre is a mean and needn't be a level. Weight in a distant band can pull a mark far out, and the centre too.", "The shares of the highest filled and the lowest empty state are means over any states that are degenerate with them. Those within 0.3 eV can differ, since a flatter band nearby can outweigh that state.", "These states are calculated without spin–orbit coupling, which would split Se 4p.", "The remaining notes are on the crystal's structure and ground state.", "r²SCAN+rVV10 puts Cu's and Ag's filled d levels too high, so such a compound's gap is typically 0.6 to 1.1 eV too narrow, and can close."], "caution": "Some of these results are doubtful; see the notes after them.", "structure": {"cell": {"a": 6.501, "b": 15.217, "c": 6.459}, "sites": [["K", "8j", 0.2411, 0.3279, 0], ["Na", "4a", 0, 0, 0.25], ["Ag", "4b", 0.5, 0, 0.25], ["Se", "8j", 0.2425, 0.6095, 0]], "relaxed_in": "r²SCAN+rVV10", "starting_structure": "a calculated one from the Alexandria database"}, "values": {"filled_shells": {"K 3p": {"electrons_per_atom": 6.0, "centre_eV": -13.8, "lower_mark_eV": -13.9, "upper_mark_eV": -13.7}, "Ag 4d": {"electrons_per_atom": 9.9, "centre_eV": -3.15, "lower_mark_eV": -3.7, "upper_mark_eV": -1.4}, "Se 4p": {"electrons_per_atom": 5.3, "centre_eV": -1.45, "lower_mark_eV": -3.3, "upper_mark_eV": -0.4}}, "shares_within_0.3_eV_of_the_valence_band_top_percent": {"Se 4p": 81, "Ag 4d": 16, "the rest": 3}, "shares_within_0.3_eV_of_the_conduction_band_bottom_percent": {"Se 4p": 11, "the rest": 89}, "shares_of_the_highest_filled_state_percent": {"Se 4p": 83, "Ag 4d": 16, "the rest": 1}, "shares_of_the_lowest_empty_state_percent": {"Se 4p": 5, "the rest": 95}}, "ground_state": {"method": "r²SCAN+rVV10", "program": "our DFT code", "energy_above_hull_meV_per_atom": 10, "magnetic_order": "none"}, "notes_on_the_results": {"notes": ["The highest energy at which K 3p holds most of the states is −13.68 eV, and the next band begins 1.75 eV above that.", "The rest of the states lies in shells that aren't named, such as most elements' outer s, or in no orbital, as between the atoms. At the conduction-band bottom it is so large that the named shells are a poor description. Most metals' empty p shells aren't projected on, so their neighbours' counts and shares take in part of that weight."]}, "run_times": {"this_property": ["Our DFT code, r²SCAN+rVV10 single point with density of states (12 atoms, 5×5×5 k-mesh, 10×10×10 k-mesh for the density of states): 56 s on 16 vCPUs (Intel Xeon)."]}}